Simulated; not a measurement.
{"formula": "CaAg2SiS4", "space_group": "I222", "property": "dielectric response", "method": {"name": "r²SCAN perturbation theory, at 0 K", "program": "dft", "known_error": "In our tests against measurements, in r²SCAN, electronic permittivities over 5, in transition metals' compounds, were typically 16% too high (12 crystals), and static ones under 20 in those compounds were 13% off (10, mostly measured at room temperature)."}, "notes": ["In our tests on crystals that have gaps under 1.5 eV and no Pb or Bi, the electronic permittivity was up to 40% off.", "The indices and the reflectance, at normal incidence, hold well below the gap and above the vibrations, and the polarisability is by Clausius and Mossotti's relation. A single permittivity is a mean over directions, and the single index and the reflectance follow from the mean electronic permittivity. The principal indices are listed lowest first, and the birefringence is their spread.", "Tensors have x along a and y in the plane of a and b, and a Born tensor is that of the atom at its site's listed position, with a row for each direction of the field.", "The listed frequencies are harmonic, at Γ and transverse, with each degenerate set given once. Stability away from Γ wasn't calculated.", "The static permittivity is for a cell that keeps its shape, so it leaves out any part from a piezoelectric strain.", "The remaining notes are on the crystal's structure and ground state.", "r²SCAN puts Cu's and Ag's filled d levels too high, so such a compound's gap is typically 0.6 to 1.1 eV too narrow, and can close."], "caution": "Some of these results are doubtful; see the notes after them.", "structure": {"cell": {"a": 6.815, "b": 7.096, "c": 7.027}, "sites": [["Ag", "4g", 0, 0.2876, 0], ["Ca", "2b", 0.5, 0, 0], ["Si", "2c", 0, 0, 0.5], ["S", "8k", 0.1801, 0.1734, 0.3242]], "relaxed_in": "r²SCAN", "starting_structure": "a calculated one, made by putting other elements into a structure from the Materials Project or the Crystallography Open Database and relaxing it with the learned potential PET-OMat"}, "values": {"static_permittivity": 14.4, "electronic_permittivity": 5.95, "ionic_permittivity": 8.42, "refractive_index": 2.44, "principal_refractive_indices": [2.297, 2.481, 2.532], "birefringence": 0.235, "reflectance_below_the_gap": 0.175, "electronic_polarisability_Å3_per_formula_unit": 25.2, "static_permittivity_tensor": [[14.5, 0, 0], [0, 10.3, 0], [0, 0, 18.3]], "electronic_permittivity_tensor": [[6.41, 0, 0], [0, 5.28, 0], [0, 0, 6.16]], "born_charges_e": [{"site": "Ag", "mean": 1.1, "tensor": [[1.33, 0, 0.08], [0, 0.59, 0], [0.19, 0, 1.38]]}, {"site": "Ca", "mean": 2.67, "tensor": [[2.32, 0, 0], [0, 3.12, 0], [0, 0, 2.56]]}, {"site": "Si", "mean": 2.85, "tensor": [[2.93, 0, 0], [0, 3.08, 0], [0, 0, 2.53]]}, {"site": "S", "mean": -1.93, "tensor": [[-1.98, -0.25, 0.59], [-0.09, -1.84, 0.3], [0.42, 0.37, -1.96]]}], "infrared_active_frequencies_cm-1": [52, 60, 61, 75, 90, 99, 133, 183, 194, 195, 235, 263, 284, 291, 501, 504, 508], "permittivity_that_each_adds": [0.39, 0.12, 0.0, 1.21, 3.04, 0.69, 0.95, 0.01, 0.01, 0.88, 0.01, 0.2, 0.17, 0.12, 0.2, 0.23, 0.19], "other_optical_frequencies_cm-1": [57, 193, 229, 390], "highest_polar_longitudinal_frequency_cm-1": 534}, "ground_state": {"method": "r²SCAN", "program": "dft", "energy_above_hull_meV_per_atom": 32, "magnetic_order": "none"}, "notes_on_the_results": {"notes": ["The k-mesh may be coarse for the vibrations. It wasn't refined further, since a small error in their forces would change the static permittivity by under 4%.", "The least direct gap is only 1.41 eV in r²SCAN, whose gaps are usually too narrow, so the electronic permittivity and the figures that grow with it may be too large. In our tests r²SCAN's ε∞ was 7% above measurement in GaAs, but 29% in Cu₂O, whose band edge has d states.", "Of the 8.42 that the ions add to the mean permittivity, 3.04 comes from the vibration at 90 cm⁻¹ (kinetic energy 41% Ag, 28% Ca and 25% S), 1.21 from that at 75 cm⁻¹ (67% Ca, 21% Ag and 11% S) and 0.95 from that at 133 cm⁻¹ (60% S, 19% Ag and 14% Ca). The lowest vibration that adds 0.1 or more is at 52 cm⁻¹ (47% Ag, 33% S and 14% Ca), and adds 0.39. The polar vibrations' mean frequency, weighted by what each adds and taken over inverse squares, is 95 cm⁻¹.", "The lowest optical vibration's kinetic energy is 47% Ag, 33% S and 14% Ca, and the highest one's 61% Si and 39% S."]}, "run_times": {"this_property": ["r²SCAN DFPT Γ-point phonons, permittivity and Born charges with their ground state (8 atoms, 5×5×5 k-mesh, further k-points of its own for the field's response): 46 s on 16 vCPUs (Intel Xeon)."]}}